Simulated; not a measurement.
{"material": "amorphous AlN", "defect": "F in place of N", "method": "These results are calculated by density functional theory, in the hybrid HSE06 unless a key names another functional. The film is modelled by 6 periodic cells, with no surface, which were chosen from 12 for a low energy and a wide gap. First the learned potential PET-MAD-S 1.6 quenched them from the melt at about 100 K/ps, with springs to keep hot anions from pairing. r²SCAN then aged each by keeping whichever of over 100 local disturbances lowered it, and r²SCAN+rVV10 relaxed it to zero stress. Plain r²SCAN then relaxed its atoms once more. Each site is a random N atom of a cell. The film only relaxes about the defect, and isn't melted or annealed with it, so an impurity that was there during growth may be bonded otherwise. Our plane-wave PAW DFT code relaxed each charge at fixed volume and spin, first in r²SCAN (500 eV) from distorted starts and from the neighbouring charges' structures, and then in HSE06 (450 eV) from the best of those, at the k-point (¼, ¼, ¼), with Γ too for the band edges. Spin–orbit coupling and zero-point motion are left out. Charged cells have Kumagai and Oba's correction, and vertical levels that of Gake et al., both in our own code, with the film's dielectric constants from perturbation theory in r²SCAN, at Γ in one to three of its cells. A carrier that is trapped away from the defect gets a point charge of its own, even in a neutral cell. Where such a neutral has one pair and no spin, the defect's point charge is shifted by the dipole of the ions' moves. With a distant carrier the correction is rough, and can be off by more than the error stated below.", "known_error": "In our tests, mostly on vacancies, H and main-group guests in oxides and nitrides, a site's thermodynamic level in HSE06 moved by 0.05 eV in VASP at the same structures (root mean square), by 0.2 in a cell four times as large, and by 0.2 with 60% more starts, which moved a mean of six sites by 0.1. Most hardly moved, and a few by 1 eV or more. Those starts moved HSE06's vertical levels by 0.4 eV, and formation energies in both HSE06 and r²SCAN by 0.2, apart from two sites in Si₃N₄. Where we compared them, HSE06's gaps of such cells lay from about 1.5 eV under measured ones (SiO₂ and AlN) to about 1 over (Nb₂O₅), so whether a level near an edge is in a real film's gap isn't settled.", "check_against_measurements": "We found no measured level of an identified defect in an amorphous nitride. In HSE06, eleven vertical levels in amorphous oxides were 0.9 eV from measured absorption, photoemission and detrapping energies (root mean square), which misses our bar of 0.6, though an absorption also has the attraction that these leave out. The error in a change was 1.2 eV, against 2.1 for predicting none. HSE06's thermodynamic levels in two silicate glasses failed against redox potentials in melts: under 80% of pairs were in order, and changes were worse than predicting none. A melt compensates each charge and these cells don't, and the errors follow the defect's charge, by about 1 eV for each unit.", "definitions": "A level is the Fermi level at which two relaxed charges are equal in energy, whatever barrier lies between them. A vertical level keeps the atoms of its first charge, and has no attraction between electron and hole. Each method's edges are its own highest filled and lowest empty levels of the same cell with nothing added. They can be tail states, and they and the film's own traps can lie on the miscoordinated atoms that a fast quench leaves. U is the level at which a charge gains an electron less that at which it loses one. It is given only at sites where every carrier is on or beside the defect, so its mean needn't be the difference of the mean levels. A carrier counts as spread if under about half of it lies in a sphere of 15 atoms' volume. So small a cell can't hold a shallow, hydrogen-like state. A state with no unpaired electron is spin-restricted. Each method has its own state of each charge, which is the lowest that it found before any correction, except that one with a spread carrier has to be 0.7 eV lower to count, and one with a carrier trapped elsewhere 0.5 eV. Charges that weren't tried can be lower, as the film itself can trap further carriers. A bond is any contact within 0.45 Å of the covalent radii's sum that no third atom bridges at over 80°. But two cations, or two anions, that have two N or O neighbours in common count as bonded only if they share a filled orbital near the gap. Formation energies have the Fermi level at the method's own valence edge, and exchange atoms with F₂ molecules and N₂ molecules. They leave out what the glass itself gained, where undoing the defect shows a gain.", "charges_tried": ["+2", "+1", "0", "−1"], "sites": 6, "levels": [{"charges": "+2/+1", "above_valence_edge_in_hse06_ev": {"mean": 2.48, "standard_deviation": 0.36, "sites": 6}, "below_conduction_edge_in_hse06_ev": {"mean": 1.04, "standard_deviation": 0.3, "sites": 6}, "above_valence_edge_by_site_in_hse06_ev": [2.7, 2.47, 2.06, 3.05, 2.46, 2.14], "above_valence_edge_in_r2scan_ev": {"mean": 1.83, "standard_deviation": 0.36, "sites": 6}, "notes_on_hse06": ["At all 6 sites a carrier lies mainly on the film's atoms beyond the defect's first neighbours at charge +1, in a trap that the film has anyway or that the defect made."]}, {"charges": "+1/0", "above_valence_edge_in_hse06_ev": {"mean": 2.15, "standard_deviation": 0.4, "sites": 6}, "below_conduction_edge_in_hse06_ev": {"mean": 1.36, "standard_deviation": 0.42, "sites": 6}, "above_valence_edge_by_site_in_hse06_ev": [2.16, 2.09, 1.65, 2.36, 2.79, 1.85], "above_valence_edge_in_r2scan_ev": {"mean": 1.65, "standard_deviation": 0.41, "sites": 6}, "notes_on_hse06": ["At 5 of the 6 sites a carrier lies mainly on the film's atoms beyond the defect's first neighbours at charge +1 and 0, in a trap that the film has anyway or that the defect made.", "At 1 of the 6 sites a carrier lies mainly on the film's atoms beyond the defect's first neighbours at charge +1, in a trap that the film has anyway or that the defect made."]}, {"charges": "0/−1", "above_valence_edge_in_hse06_ev": null, "below_conduction_edge_in_hse06_ev": null, "above_valence_edge_by_site_in_hse06_ev": [3.29, 3.09, null, 3.47, null, null], "above_valence_edge_in_r2scan_ev": null, "notes_on_hse06": ["At 3 of the 6 sites there is no value, as our model of point charges can't reliably place the carriers of charge −1.", "At 2 of the 6 sites a carrier lies mainly on the film's atoms beyond the defect's first neighbours at charge 0 and −1, in a trap that the film has anyway or that the defect made.", "At 1 of the 6 sites a carrier lies mainly on the film's atoms beyond the defect's first neighbours at charge −1, in a trap that the film has anyway or that the defect made."]}, {"charges": "+2/0", "above_valence_edge_in_hse06_ev": {"mean": 2.32, "standard_deviation": 0.34, "sites": 6}, "below_conduction_edge_in_hse06_ev": {"mean": 1.2, "standard_deviation": 0.32, "sites": 6}, "above_valence_edge_by_site_in_hse06_ev": [2.43, 2.28, 1.85, 2.7, 2.63, 1.99], "above_valence_edge_where_all_carriers_are_on_or_beside_the_defect_in_hse06_ev": {"mean": 2.7, "sites": 1}, "above_valence_edge_in_r2scan_ev": {"mean": 1.74, "standard_deviation": 0.34, "sites": 6}, "notes_on_hse06": ["At 5 of the 6 sites a carrier lies mainly on the film's atoms beyond the defect's first neighbours at charge 0, in a trap that the film has anyway or that the defect made."]}], "states_in_hse06": [{"charge": "+2", "sites_where_it_is_the_lowest_of_the_charges_tried_somewhere_in_the_gap": 3, "sites_where_the_lowest_charge_is_unknown_as_one_has_no_energy": 3, "sites_by_unpaired_electrons": {"0": 6}, "bonds_of_the_added_F": {"Al": {"mean_number": 2.5, "mean_length_angstrom": 1.92}}, "formation_energy_in_hse06_ev": {"mean": -5.59, "standard_deviation": 1.07, "sites": 6}, "formation_energy_in_r2scan_ev": {"mean": -4.33, "standard_deviation": 1.11, "sites": 6}}, {"charge": "+1", "sites_by_where_its_carriers_lie": {"some trapped elsewhere in the film": 6}, "sites_where_it_is_the_lowest_of_the_charges_tried_somewhere_in_the_gap": 0, "sites_where_the_lowest_charge_is_unknown_as_one_has_no_energy": 3, "sites_by_unpaired_electrons": {"1": 6}, "sites_by_element_with_most_spin": {"Al": 6}, "spin_on_the_added_F_where_the_state_has_unpaired_electrons": {"mean": 0.05, "standard_deviation": 0.05, "sites": 6}, "bonds_of_the_added_F": {"Al": {"mean_number": 2.2, "mean_length_angstrom": 1.87}}, "formation_energy_in_hse06_ev": {"mean": -3.11, "standard_deviation": 0.93, "sites": 6}, "formation_energy_in_r2scan_ev": {"mean": -2.5, "standard_deviation": 0.97, "sites": 6}}, {"charge": "0", "sites_by_where_its_carriers_lie": {"some trapped elsewhere in the film": 5, "on or beside the defect": 1}, "sites_where_it_is_the_lowest_of_the_charges_tried_somewhere_in_the_gap": 3, "sites_where_the_lowest_charge_is_unknown_as_one_has_no_energy": 3, "sites_by_unpaired_electrons": {"0": 6}, "the_guests_spin_and_bonds_are_of": "the 1 of these sites with no carrier elsewhere", "bonds_of_the_added_F": {"Al": {"mean_number": 3.0, "mean_length_angstrom": 1.99}}, "formation_energy_in_hse06_ev": {"mean": -0.96, "standard_deviation": 0.7, "sites": 6}, "formation_energy_in_r2scan_ev": {"mean": -0.86, "standard_deviation": 0.73, "sites": 6}}, {"charge": "−1", "sites_by_where_its_carriers_lie": {"some trapped elsewhere in the film": 6}, "sites_where_it_is_the_lowest_of_the_charges_tried_somewhere_in_the_gap": 3, "sites_where_the_lowest_charge_is_unknown_as_one_has_no_energy": 3, "sites_by_unpaired_electrons": {"1": 6}, "sites_by_element_with_most_spin": {"Al": 6}, "spin_on_the_added_F_where_the_state_has_unpaired_electrons": {"mean": 0.0, "standard_deviation": 0.0, "sites": 6}, "bonds_of_the_added_F": {"Al": {"mean_number": 2.2, "mean_length_angstrom": 1.85}}, "formation_energy_in_hse06_ev": null, "formation_energy_in_r2scan_ev": null}], "film": {"cells": 6, "atoms_in_a_cell": {"Al": 54, "N": 54}, "atoms_of_all_its_cells_by_number_of_bonds_in_r2scan": {"Al": {"3": 6, "4": 301, "5": 17}, "N": {"3": 14, "4": 291, "5": 19}}, "density_in_r2scan_rvv10_g_per_cm3": 3.12, "static_dielectric_constant_in_r2scan": 9.81, "electronic_dielectric_constant_in_r2scan": 4.37, "gap_in_hse06_ev": 3.52, "gap_in_r2scan_ev": 2.77, "cells_found_to_trap_one_hole_stably_with_nothing_added_in_hse06": "6 of 6", "level_of_that_hole_above_valence_edge_in_hse06_ev": {"mean": 0.6, "standard_deviation": 0.09, "sites": 6}, "cells_found_to_trap_one_electron_stably_with_nothing_added_in_hse06": "5 of 6", "level_of_that_electron_above_valence_edge_in_hse06_ev": {"mean": 3.32, "standard_deviation": 0.23, "sites": 6}}, "run_times": ["a batch of r²SCAN relaxations in our DFT code, 147 runs (108 atoms): 9 to 878 s each on 16 vCPUs (AMD EPYC).", "a batch of r²SCAN single points in our DFT code, 6 runs (108 atoms): 7 to 10 s each on 16 vCPUs (AMD EPYC).", "a batch of HSE06 relaxations in our DFT code, 41 runs (2 to 108 atoms): 12 to 631 s each on 16 vCPUs (AMD EPYC, Intel Xeon).", "a batch of HSE06 single points in our DFT code, 6 runs (108 atoms): 16 to 23 s each on 16 vCPUs (AMD EPYC)."]}